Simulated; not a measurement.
{"formula": "Zr6WRh5", "space_group": "Immm", "property": "electric field gradients and quadrupole couplings", "method": {"name": "r²SCAN", "program": "dft", "known_error": "In our tests on 74 crystals, 83 quadrupole couplings of various elements lay typically 10% from the measured ones, and within 25% four times in five, though small ones can be far off."}, "notes": ["The gradients are for atoms at rest. Vzz is the tensor's principal value of largest size. A coupling is the size of eQVzz/h, for the isotope's tabulated quadrupole moment Q (Stone, IAEA, INDC(NDS)-0833, 2021). A site's number counts its element's sites in the structure's order.", "Spin–orbit coupling is left out, which can move the gradients at and beside W. In our tests it moved some heavy elements' by next to nothing, and Bi's in Bi₂Se₃ by over half.", "We haven't compared a gradient at W with measurement, so the known error doesn't cover it."], "caution": "Some of these results are doubtful; see the notes after them.", "structure": {"cell": {"a": 4.643, "b": 6.618, "c": 13.889}, "sites": [["Zr", "4g", 0, 0.2499, 0], ["Zr", "8l", 0, 0.2501, 0.3339], ["W", "2b", 0, 0.5, 0.5], ["Rh", "2c", 0.5, 0.5, 0], ["Rh", "4i", 0, 0, 0.166], ["Rh", "4j", 0.5, 0, 0.3294]], "relaxed_in": "r²SCAN", "starting_structure": "a calculated one from the Alexandria database"}, "values": {"sites": {"Zr1": {"Vzz_1e21_V_per_m2": -2.56, "asymmetry": 0.5, "Vzz_axis": "along a", "isotope": "91Zr", "quadrupole_coupling_size_MHz": 10.9, "highest_NQR_line_MHz": 3.13}, "Zr2": {"Vzz_1e21_V_per_m2": -1.15, "asymmetry": 0.85, "Vzz_axis": "along its bonds to Rh and W", "isotope": "91Zr", "quadrupole_coupling_size_MHz": 4.88, "highest_NQR_line_MHz": 1.32}, "W": {"Vzz_1e21_V_per_m2": -1.83, "asymmetry": 0.15}, "Rh1": {"Vzz_1e21_V_per_m2": -6.91, "asymmetry": 0.0}, "Rh2": {"Vzz_1e21_V_per_m2": 3.14, "asymmetry": 0.47}, "Rh3": {"Vzz_1e21_V_per_m2": -0.41, "asymmetry": 0.94}}}, "ground_state": {"method": "r²SCAN", "program": "dft", "energy_above_hull_meV_per_atom": 69, "magnetic_order": "none"}, "notes_on_the_results": {"notes": ["At W, Rh1, Rh2 and Rh3, a coarser mesh of k-points may change the gradient by up to a quarter, or by 0.04 × 10²¹ V/m² where it is small.", "Where the asymmetry is near 1, Vzz's sign and axis say little."]}, "run_times": {"this_property": ["r²SCAN single point with electric field gradients, 2 runs (12 atoms): 11 s (432 k-points) and 19 s (960 k-points) on 16 vCPUs (AMD EPYC)."]}}